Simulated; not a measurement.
{"film": "amorphous In–Ga–Zn oxide (In:Ga:Zn = 1:1:4)", "defect": "one F in place of an O", "series": "F atoms in place of O in amorphous In–Ga–Zn oxide (In:Ga:Zn = 1:1:4), from site to site", "method": "Plane-wave PAW DFT in our DFT code, at the one k-point (¼, ¼, ¼) and at the film's own fixed lattice. r²SCAN found the structures, with the middle of a smooth cutoff at 330 eV in the searches and then at 540 eV. HSE06, DD-PBE0 and HISS are single points at those structures, at 510 eV. DD-PBE0 has 1/ε∞ = 0.272 of exact exchange, by the film's calculated ε∞, and HISS is a double range-separated hybrid. An even number of electrons was relaxed without spin, and then tested for a lower magnetic state in r²SCAN, but not in the hybrids. \"HSE06, relaxed\" is no single point, but has each structure converged again in HSE06. At each charge DFT relaxed starting structures about the site. Where a first round of those gave a form of the wanted sort, with an even number of electrons, a learned potential proposed more. The lowest form of that sort was taken, which needn't be the lowest in the cell. Where hops were searched, it then settled, step by step, into any lower minimum that it reaches with its charge kept, either over less than 0.2 eV or, if that minimum is no hop away, by a way no higher than its lowest hop. The film wasn't annealed about it. At +1 it's the ion F⁻ at the chosen O's site, or within 2.5 Å of it. At −1, r²SCAN searched for a form that traps two further electrons on metals, of which one lies within 4.2 Å of that site or of the ion. Where there is none, or the level (+1/−1) lies over the conduction edge, it's a shallow donor as far as this search shows, and any such trap is at most metastable. Its starts had the ion at or beside its site, so that form and level are for an ion that has had no time to diffuse away. Parting into a neutral vacancy and a distant ion is often lower, and is estimated apart, where both were calculated. That adds the vacancy's formation energy to that of the added ion that is its cell's lowest in r²SCAN, with no interaction or barrier. Charge 0 wasn't searched, since all three traps of one electron that we tested gave it to the band in a larger cell. A formation energy has the Fermi level at the same method's conduction edge, counts F from ½F₂ and O from ½O₂ at rest, and has Kumagai and Oba's correction for a charge's images. A level (q/q′) is the Fermi level at which those charges' lowest forms tie. Unless they say otherwise, levels are counted from the same method's conduction edge in the perfect cell, with its atoms at rest, so a positive one is in the band. The valence edge is that cell's highest filled level, and a level under it means that the holes would rather be in the band. Two charges' forms may lie at different places, and what is calculated from both then includes the energy of that move. The edges are from a 2×2×2 mesh through Γ. Electrons that spread over more than a quarter of the atoms are the band's, and give no value. Atoms' charges and spins, lengths and harmonic wavenumbers are r²SCAN's, the last with all but the defect's own atoms held. A free energy adds the ideal gases, those atoms' modes and an O₂'s spin states, less the chosen O's three modes for each O of the film that those atoms include or replace, and no other change in the film's vibrations or edges. To see whether the glass itself had relaxed, each of r²SCAN's forms was undone and relaxed, which can miss a gain. A form one hop away wasn't, and may include one. It's the end of a hop that was recorded, and others may end lower. In, Ga and Zn count as bonded to O, F or N within 2.65, 2.35 and 2.5 Å, and to Cl within 0.35 more. Two anions are bonded within 2.1 Å, or 2.3 with Cl. A metal's count of O leaves out an added O₂. Its bond to O is broken or made if it passes that length by 0.15 Å on both sides. Coordinates are in Å from the middle of the defect's anions, or from the O that has most of a lone hole, as are a form's distances to the chosen site and to other forms. The film's change leaves out any atom that is added or taken out, with its bonds.", "film's_making": "The film is modelled by 6 cubic, periodic and stoichiometric cells of 156 atoms, with no surface and no hydrogen of their own. A learned potential cooled each from a melt, at 10 K/ps from 1,900 to 700 K, at no pressure. 2 more of this film's cells were dropped for beginning to crystallise. r²SCAN relaxed the cells to zero pressure, though a cube keeps a shear stress of about 1 GPa, and aged them: it put a vacancy (neutral, and +2) or a proton at each O, or a hydride beside each metal atom, relaxed, undid that and relaxed again, and kept any form that was over 0.04 eV lower with no O–O or metal–metal bond. A wider search can still find lower ones. A sputtered or ALD film isn't made so, and its structure may differ.", "known_errors": "At 30 sites of ten such defects in three compositions, r²SCAN's search was repeated with up to twice the starts and other random shakes. Of their 55 forms, 51 kept their energy within 0.05 eV. The other four differed by 0.3 to 0.5 eV (20 to 35% of r²SCAN's mean gap), two each way, so a search can miss a lower form. The two that fell were among the five traps beside F or Cl, so the level (+1/−1) may well be too high, there by 0.15 eV. In cells four times as large, relaxed again in r²SCAN at the lower cutoff and with no new search, 55 formation energies moved by 0.13 eV, and 39 levels by 0.12 (root mean squares; both about 9% of that gap). Those of charged added O, of two holes and of two trapped electrons moved by up to 0.5. At the same structures, 16 r²SCAN levels differed in VASP by 0.04 eV, and 47 formation energies by 0.08 (root mean squares; 3 and 6% of that gap). From each method's conduction edge, 27 two-electron levels of added O, and of N, F or Cl in an O's place, lay on average 0.60 eV higher in r²SCAN than in the RPA with G₀W₀'s edge, and 0.42 higher in HSE06 (20 and 14% of G₀W₀'s gap). DD-PBE0's and HISS's differed from the RPA's by 2 and 4% of it (root mean squares).", "lab_check": "No energy or level of this defect in an amorphous film was compared with a measurement, so those and their trends with composition are unchecked. In crystals, the enthalpies of making ZnF₂ and GaF₃ from their metals' oxides and F₂, with O₂ given off, were compared with measured ones, at 298 K and with r²SCAN's harmonic modes. HSE06's were 2.5% off (0.05 eV for each F; a root mean square), within our bar of 0.2 eV, r²SCAN's and DD-PBE0's 3%, and HISS's 6%. In crystalline In₂O₃ and ZnO, r²SCAN's search found no form that traps further electrons. That agrees with measured films of In₂O₃ and (Mg,Zn)O, in which F is a shallow donor, though most of their F gives no carrier. HSE06's gap of amorphous InGaZnO₄ is 21% under measured ones, and DD-PBE0's and HISS's are 8 to 9% over.", "cell": {"atoms": "In12 Ga12 Zn48 O84", "side_Å": 12.52, "film's_density_g/cm³": 5.7}, "site": "cell 4, site 118 (GaZn2), an O that was chosen at random, apart from its cell's others", "that_O_in_the_perfect_film": {"its_metals_(and_how_many_O_each_has)": "Ga at 1.82 Å (4 O), Zn at 1.89 Å (4 O), Zn at 1.92 Å (4 O)", "Bader_charge_e": -1.29, "electron's_potential_energy_over_the_mean_at_O_eV": 0.26, "atoms_within_3.5_Å_of_it_xyz": "O 0.00 0.00 0.00; Ga 0.35 -1.65 0.69; Zn 1.62 0.62 -0.75; Zn -1.61 0.99 -0.34; O -2.76 -0.61 -0.59; O 2.00 -1.63 1.44; O 0.45 -3.03 -0.58; O -0.90 -2.46 1.75; O 1.41 2.48 -1.39; O 2.19 -0.65 -2.30; Zn 1.09 -2.28 -2.22; O 3.40 0.75 0.00"}, "cell's_gap_eV": {"r²SCAN": 1.25, "HSE06": 2.41, "DD-PBE0": 3.32, "HISS": 3.31, "HSE06, relaxed": 2.46}, "calculated_static_permittivity_in_the_correction": 12.2, "charges": [{"charge": "+1", "starting_structures": "23", "it_is": "a fluoride ion", "its_anions": [{"atom": "F", "its_metals_(and_how_many_O_each_has)": "Ga at 1.95 Å (3 O), Zn at 2.06 Å (3 O), Zn at 2.18 Å (3 O)", "Bader_charge_e": -0.79}], "from_the_chosen_site_Å": 0.07, "film's_change": {"furthest_move": "Zn by 0.60 Å", "move_over_0.5_Å": "1 Zn", "bonds_broken": "1 Zn–O", "bonds_made": "1 Zn–O"}, "atoms_within_3.5_Å_xyz": "F 0.00 0.00 0.00; Ga 0.41 -1.77 0.72; Zn 1.75 0.64 -0.87; Zn -1.79 1.16 -0.45; O -2.72 -0.51 -0.60; O 2.03 -1.45 1.39; O 0.40 -3.00 -0.62; O -0.91 -2.42 1.76; O 1.36 2.48 -1.38; O 2.07 -0.66 -2.31; Zn 1.05 -2.32 -2.30", "its_own_atoms'_wavenumbers_cm⁻¹": [354, 310, 163], "formation_energy_eV": {"r²SCAN": -0.83, "HSE06": -0.58, "DD-PBE0": -0.19, "HISS": -0.19, "HSE06, relaxed": -0.55}, "of_which_the_images'_correction_in_r²SCAN_eV": 0.14, "to_add_for_a_free_energy_eV": {"against": "1 bar of F₂ and 0.2 bar of O₂", "100 °C": -0.07, "250 °C": -0.09, "400 °C": -0.12}}, {"charge": "−1", "starting_structures": "38, of which 22 shared their charge with a band, or had no bond to hold it", "it_is": "a fluoride ion, with two electrons trapped near it", "its_anions": [{"atom": "F", "its_metals_(and_how_many_O_each_has)": "Zn at 1.99 Å (3 O), Zn at 2.01 Å (3 O), Ga at 2.23 Å (2 O)", "Bader_charge_e": -0.79}], "trapped_electrons": {"of_the_highest_filled_level": "Ga with 2 O has 26% (and gains 0.82 e), Zn with 3 O has 13% (and gains 0.27 e)", "closest_of_those_metals": "Ga–Zn at 2.64 Å, against 4.87 in the perfect film"}, "from_the_chosen_site_Å": 0.36, "film's_change": {"furthest_move": "Ga by 1.61 Å", "move_over_0.5_Å": "1 Ga, 1 Zn and 1 O", "bonds_broken": "1 Ga–O and 1 Zn–O", "bonds_made": "1 Zn–O"}, "atoms_within_3.5_Å_xyz": "F 0.00 0.00 0.00; Zn 1.76 0.25 -0.90; Zn -1.69 0.84 -0.71; Ga 0.09 -1.22 1.87; O 1.88 -1.63 1.40; O -2.66 -0.83 -0.94; O 1.46 2.12 -1.56; O -0.83 -2.69 1.21; O 2.05 -1.05 -2.37; O -2.68 1.96 0.53; O 1.96 2.14 1.80; Zn 1.32 3.18 0.17", "its_own_atoms'_wavenumbers_cm⁻¹": [375, 248, 142], "trapped_electrons'_Kohn–Sham_level_from_the_conduction_edge_eV": {"r²SCAN": -0.04, "HSE06": -0.62, "DD-PBE0": -1.43, "HISS": -1.08, "HSE06, relaxed": -0.71}, "formation_energy_eV": {"r²SCAN": 1.8, "HSE06": 1.72, "DD-PBE0": 1.39, "HISS": 1.79, "HSE06, relaxed": 1.69}, "of_which_the_images'_correction_in_r²SCAN_eV": 0.08, "to_add_for_a_free_energy_eV": {"against": "1 bar of F₂ and 0.2 bar of O₂", "100 °C": -0.08}}], "between_the_charges'_forms_in_r²SCAN_Å": {"+1 and −1": 0.4}, "levels_from_the_conduction_edge_eV": {"(+1/−1)": {"r²SCAN": 1.32, "HSE06": 1.15, "DD-PBE0": 0.79, "HISS": 0.99, "HSE06, relaxed": 1.12}}, "stablest_of_these_charges_at_the_conduction_edge,_before_any_hop": {"r²SCAN": "+1", "HSE06": "+1", "DD-PBE0": "+1", "HISS": "+1", "HSE06, relaxed": "+1"}, "those_methods_agree_on_it": true, "formation_energy_of_this_site's_bare_vacancy,_before_any_settling_elsewhere,_by_charge_eV": {"+2": {"r²SCAN": 3.98, "HSE06": 4.43, "DD-PBE0": 5.28, "HISS": 5.72, "HSE06, relaxed": 4.46}, "0": {"r²SCAN": 3.85, "HSE06": 3.77, "DD-PBE0": 3.83, "HISS": 4.28, "HSE06, relaxed": 3.76}}, "energy_of_filling_it_from_½F₂,_with_electrons_at_the_conduction_edge_eV": {"from charge 0 to +1": {"r²SCAN": -4.68, "HSE06": -4.34, "DD-PBE0": -4.03, "HISS": -4.48, "HSE06, relaxed": -4.31}, "from charge +2 to +1": {"r²SCAN": -4.81, "HSE06": -5.0, "DD-PBE0": -5.47, "HISS": -5.92, "HSE06, relaxed": -5.01}}, "if_it_parts_into_that_vacancy_and_a_distant_ion": {"added_ions_compared_in_this_cell": 2, "formation_energy_of_the_lowest_at_−1_eV": {"r²SCAN": -3.5, "HSE06": -3.46, "DD-PBE0": -3.88, "HISS": -4.04, "HSE06, relaxed": -3.47}, "its_sum_with_the_neutral_vacancy's_eV": {"r²SCAN": 0.35, "HSE06": 0.31, "DD-PBE0": -0.05, "HISS": 0.24, "HSE06, relaxed": 0.29}, "that_sum_over_the_searched_form_at_−1_eV": {"r²SCAN": -1.45, "HSE06": -1.41, "DD-PBE0": -1.44, "HISS": -1.55, "HSE06, relaxed": -1.4}, "level_(+1/−1)_with_that_sum,_from_the_conduction_edge_eV": {"r²SCAN": 0.59, "HSE06": 0.44, "DD-PBE0": 0.07, "HISS": 0.22, "HSE06, relaxed": 0.42}}, "notes": ["At charge −1, in r²SCAN, the highest filled level lies over the conduction edge or within 0.3 eV of it, so in a larger cell the band may take its electrons.", "In r²SCAN, HSE06, DD-PBE0, HISS and relaxed HSE06 it's a shallow donor here, unless the ion can leave its site behind, and this form at −1 is at most metastable."], "note_on_the_runs": "A run of rough relaxations has up to four, with the time of all and the steps of the longest.", "run_times": ["rough r²SCAN relaxations of a search, in our DFT code, 21 runs (156 atoms): 96 to 837 s each on 4 vCPUs (AMD EPYC, Intel Xeon).", "relaxations with a learned potential, and not DFT (156 atoms): 8 s on one shared H100.", "r²SCAN relaxation and single point, in our DFT code, 3 runs (156 atoms): 235 to 394 s each on 8 vCPUs (AMD EPYC, Intel Xeon).", "single points in HSE06, DD-PBE0, HISS, with the search for lower states, in our DFT code, 2 runs (156 atoms): 41 to 72 s each on one H100.", "HSE06 relaxation and single point, in our DFT code, 2 runs (156 atoms): 23 s each on one H100.", "r²SCAN force constants by finite differences, in our DFT code, 3 runs (156 atoms): 161 to 434 s each on 8 vCPUs (AMD EPYC, Intel Xeon).", "the molecule F₂ in each method, with its modes, in our DFT code (2 atoms): 183 s on 8 vCPUs (AMD EPYC).", "the molecule O₂ in each method, in our DFT code (2 atoms): 50 s on one H200.", "rough r²SCAN relaxations of a search, in our DFT code (156 atoms): 9 s on one H200.", "r²SCAN relaxation and single point, in our DFT code (156 atoms): 16 s on one H200.", "single points in HSE06, DD-PBE0, HISS, with the search for lower states, in our DFT code (156 atoms): 35 s on one H200.", "HSE06 relaxation and single point, in our DFT code (156 atoms): 25 s on one H200.", "single points in r²SCAN, HSE06, DD-PBE0, HISS, with the search for lower states, in our DFT code (156 atoms): 97 s on one H200.", "single points in HSE06, with the search for lower states, in our DFT code (156 atoms): 31 s on one H200."]}